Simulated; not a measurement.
{"fragment": "NH", "formula": "HN", "face": "TaSi₂(10-12)", "about": "Part of a network of reactions for the thermal atomic layer deposition of TaSi2 on itself. The slab was cut from the crystal at rev-vdW-DF2's lattice (a = 4.800, c = 6.586 Å), and is 7.6 Å thick, with its lowest 52% of atoms held and Si outermost. In rev-vdW-DF2 it had the lowest surface energy of 24 endings of 6 low-index faces that aren't polar, each in its smallest cell, at chemical potentials midway between those of the film's equilibria with its two neighbouring solids. In rev-vdW-DF2's tests of this slab with Cl, CO and an adatom, a finer k-mesh than the energies' moved an energy of adsorption by up to 0.009 eV (0.6%), a wider cell (where the site was the same) by 0.01 eV (0.7%), and more held layers by 0.06 eV (3.8%), where the percentages are of those energies' mean size.", "method": "Plane-wave PAW DFT. rev-vdW-DF2 made the structures and vibrations, from starts that learned potentials proposed, and r²SCAN+rVV10, optB88-vdW and RPBE are single points on those structures. optB88-vdW is close kin to rev-vdW-DF2, so their agreement shows little, and RPBE has no dispersion, so it binds large fragments too weakly. A star marks what is adsorbed. Each fragment is alone in its cell on a clean face, where a film that grows is crowded and rough. Energies are electronic, with no zero-point energy unless they say so. The slab is Ta27Si60, with its lowest 45 atoms held, in a cell of 1.53 nm² by 22.5 Å, with a dipole correction. Its k-mesh is 2×2 shifted for structures and 3×3 shifted for energies, which are extrapolated from a Gaussian smearing of 0.2 eV. Each energy had a search for lower electronic states. rev-vdW-DF2's also tested for a magnet, and the other methods have spin only where it found one. Free molecules and solids were relaxed in rev-vdW-DF2 too, in cells and meshes of their own, and each method has one cutoff for them and the slab. Atoms count as bonded within 1.22 times the sum of their covalent radii plus 0.1 Å, and hollows of different stacking aren't told apart. Wavenumbers are with the slab held still, so by the reduced mass the stretch of a bond to one of its atoms is too low, by up to about half where that atom is much the lighter.", "search": "The learned potential PET-MAD relaxed 32 starts, which were made by docking it at random sites. It then tried 16 changes to the lowest. Another learned potential relaxed 48 more starts. DFT relaxed 2 of the proposed structures.", "known_errors": ["Against 9 binding energies of H, O and small molecules on Ru, Rh and Ir, derived from measurements, the mean absolute error was 0.33 eV (29% of the mean size) in rev-vdW-DF2, 0.49 (43%) in r²SCAN+rVV10, 0.33 (29%) in optB88-vdW and 0.29 (25%) in RPBE. In rev-vdW-DF2, all of them were too strong. RPBE's error is mostly that of NH₃ and two alkanes, which it binds too weakly or not at all. In rev-vdW-DF2, 7 differences between them of over 0.2 eV (0.61 on average) were 25% off, and 100% had the right sign. So rev-vdW-DF2 missed our pass mark (0.2 eV and 25%, with differences under 50% off and 85% right in sign). Trends between faces are barely tested. No measured case had a halogen, a precursor or a large ligand, or was on Mo or a compound.", "A random 75 early fragments were searched again, about three times as hard and from another seed. In rev-vdW-DF2 that found a state over 0.1 eV lower (3% of a mean formation energy) in 6 of them, by at most 0.8 eV. The larger ones among them had had about 50 to 65 starts on PET-MAD, where later ones have 112."], "formation_energy_eV": {"reaction": "NH3(g) → NH* + H2(g)", "rev-vdW-DF2": -1.12, "r²SCAN+rVV10": -1.13, "optB88-vdW": -1.23, "RPBE": -0.6, "range": "0.63 eV, 62% of their mean size (0.11 eV without RPBE)", "signs": "agree"}, "in_rev-vdW-DF2": {"bonded": "N to 1 Si and 2 Ta", "bonds_to_the_slab_Å": {"N1–Si(s)": [1.81], "N1–Ta(s)": [2.16, 2.26]}, "own_bonds_Å": {"N1–H2": 1.02}, "bader_charge_e": -1.27, "bader_charges_e": {"N1": -1.65, "H2": 0.38}, "work_function_eV": {"clean": 4.94, "with_it": 4.78}, "d_band_centre_of_the_bonded_atoms_when_clean_eV": 0.59, "largest_move_of_a_slab_atom_Å": 0.77, "wavenumbers_cm-1": "340 433 544 694 925 3391", "poses_and_their_eV_above_it_on_the_structures_mesh": [["N to 1 Si and 2 Ta", 0.0], ["N to 2 Si and 1 Ta", 0.21]], "structure_Å": "N1 0.00 0.00 0.00; H2 0.05 0.48 0.90; Ta(s) -1.17 1.12 -1.58; Ta(s) 1.81 -0.03 -1.18; Si(s) -1.27 -1.29 -0.13"}, "notes_on_the_results": {"doubts": ["It moves an atom of the slab by 0.77 Å, so it doesn't simply lie on the face as that was cut."]}, "run_times": ["a search for a fragment's poses with the learned potential PET-MAD (89 atoms): 117 s on 16 vCPUs (AMD EPYC).", "relaxations with a learned potential, and not DFT (89 atoms): 4 s on one shared H100.", "rev-vdW-DF2 relaxation of a slab, 3 runs (87 to 89 atoms): 36 to 318 s each on 16 vCPUs (AMD EPYC, Intel Xeon).", "rev-vdW-DF2 single point on a slab, with a search for lower electronic states, 3 runs (87 to 89 atoms): 24 to 977 s each on 16 vCPUs (AMD EPYC, Intel Xeon).", "r²SCAN+rVV10 single point on a slab, with a search for lower electronic states, 2 runs (87 to 89 atoms): 109 to 294 s each on 16 vCPUs (AMD EPYC, Intel Xeon).", "optB88-vdW single point on a slab, with a search for lower electronic states, 2 runs (87 to 89 atoms): 45 to 56 s each on 16 vCPUs (AMD EPYC).", "RPBE single point on a slab, with a search for lower electronic states, 2 runs (87 to 89 atoms): 39 to 79 s each on 16 vCPUs (AMD EPYC, Intel Xeon).", "rev-vdW-DF2 force constants of an adsorbate by finite differences in the DFT code (89 atoms): 257 s on 16 vCPUs (AMD EPYC)."]}